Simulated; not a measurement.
{"formula": "BaRh2(P2O7)2", "space_group": "P-1", "property": "relaxed structure and formation energy", "method": {"name": "r²SCAN", "program": "dft", "known_error": "On oxides and halides in our tests, it missed measured formation enthalpies by 0.07 eV per atom and volumes by 1% on average. Its competing phases and elements may have used any of our builds. Put on one zero, their energies agreed within 0.13 meV per atom in nine of ten, but about one magnetic run in fifty ended in another state."}, "notes": ["A learned potential took the relaxation's first steps, and DFT finished it. No distortion of lower symmetry was looked for, except any that an order of spins or orbitals brings, so the crystal may be unstable against one.", "The hull is built from a list of measured and predicted phases of these elements, in the same method. Most of those were relaxed by a learned potential and then loosely by DFT, which in a few left the potential's cell as it was.", "In our tests the cohesive energies of 22 transition metals missed by 0.4 eV per atom on average, and a compound carries its elements' errors in proportion.", "A label such as P1 counts that element's sites, in the structure's order.", "The formation energy is relative to bcc Ba, fcc Rh, black P (measured enthalpies usually start from red P or else from white P, which lies higher) and O₂ molecules.", "Our list of phases has no other structure of this formula, so none was compared.", "In our tests on compounds of Rh, Ir, Pd, Pt or Au with oxygen or a halogen, the gap in r²SCAN was typically 30 to 50% narrower than HSE06's, which may itself be too wide."], "structure": {"cell": {"a": 6.181, "b": 6.226, "c": 7.775, "alpha": 97.14, "beta": 101.07, "gamma": 105.72}, "sites": [["Ba", "1a", 0, 0, 0], ["Rh", "2i", 0.3714, 0.6926, 0.2244], ["P", "2i", 0.18, 0.4563, 0.8012], ["P", "2i", 0.4788, 0.2486, 0.3346], ["O", "2i", 0.0658, 0.6966, 0.28], ["O", "2i", 0.2029, 0.6387, 0.9602], ["O", "2i", 0.264, 0.5918, 0.6518], ["O", "2i", 0.3076, 0.3603, 0.2383], ["O", "2i", 0.3262, 0.2988, 0.8442], ["O", "2i", 0.4329, 0.026, 0.2063], ["O", "2i", 0.454, 0.224, 0.5195]], "relaxed_in": "r²SCAN", "before_relaxation": {"source": "a guess, made by putting other elements into another crystal's structure, and relaxing or resizing it with learned potentials", "space_group": "P-1", "cell": {"a": 6.167, "b": 6.207, "c": 7.815, "alpha": 96.93, "beta": 101.3, "gamma": 105.43}, "sites": [["Ba", "1a", 0, 0, 0], ["Rh", "2i", 0.3709, 0.692, 0.2235], ["P", "2i", 0.1802, 0.4577, 0.802], ["P", "2i", 0.4792, 0.2487, 0.3359], ["O", "2i", 0.0652, 0.696, 0.2791], ["O", "2i", 0.2022, 0.6399, 0.9601], ["O", "2i", 0.2634, 0.5934, 0.6531], ["O", "2i", 0.3061, 0.3596, 0.2391], ["O", "2i", 0.3277, 0.3002, 0.8466], ["O", "2i", 0.4343, 0.0261, 0.2087], ["O", "2i", 0.4565, 0.2267, 0.5207]]}}, "values": {"formation_energy_eV_per_atom": -2.173, "energy_above_hull_meV_per_atom": 0, "cohesive_energy_eV_per_atom": 5.33, "band_gap_eV": 2.12, "gap_is_direct": false, "least_direct_gap_eV": 2.18, "density_g_per_cm3": 4.13, "volume_Å3_per_atom": 13.23, "magnetic_order": "none", "dimensions_of_bonding": 3, "is_polar": false, "nearest_neighbours_Å": {"P–O": 1.5, "Rh–O": 2.0, "Ba–O": 2.72}, "neighbours": {"Ba": "10 O at 2.72 to 3.09 Å", "Rh": "6 O at 2.00 to 2.06 Å [RhO₆ octahedron, angles 84 to 95°]", "P1 and P2": "4 O at 1.50 to 1.61 Å", "O1, O2, O5 and O6": "1 P at 1.52 to 1.53 Å, 1 Rh at 2.02 to 2.06 Å (P–O–Rh 127 to 136°) and 1 Ba at 2.79 to 3.09 Å", "O3": "2 P at 1.60 and 1.61 Å (126° apart)", "O4": "1 P at 1.54 Å, 1 Rh at 2.02 Å (P–O–Rh 127°) and 1 Ba at 2.72 Å", "O7": "1 P at 1.50 Å and 1 Rh at 2.00 Å (P–O–Rh 143°)"}, "shortest_distances_of_other_pairs_Å": {"Ba–P": 3.39, "Ba–Rh": 3.69}, "lowest_mixture_of_other_formulas": [{"formula": "RhPO4", "space_group": "Imma", "share_of_atoms": 0.571, "formation_energy_eV_per_atom": -1.72, "structure_is_from": "the Materials Project"}, {"formula": "BaP2O6", "space_group": "P2_1/c", "share_of_atoms": 0.429, "formation_energy_eV_per_atom": -2.737, "structure_is_from": "the Materials Project"}], "energy_above_that_mixture_meV_per_atom": -17}, "notes_on_the_results": {"notes": ["Through its 10 O, Ba shares faces with 2 Rh, edges with 4 P, and corners with 4 Rh and 2 P. Through its 6 O, Rh shares a face with 1 Ba, and corners with 2 Ba and 6 P. Through its 4 O, P1 shares an edge with 1 Ba, and corners with 1 Ba, 3 Rh and 1 P (P–O–P 126°). Through its 4 O, P2 shares an edge with 1 Ba, and corners with 3 Rh and 1 P (P–O–P 126°).", "The relaxed crystal is itself among the listed phases, one built by analogy with a form of BaFe₂P₄O₁₄.", "No moments survive from a start with parallel spins.", "The band gap is indirect, from the zone-boundary point k = (0.5, 0, 0) to the zone-boundary point k = (0.5, 0, −0.5). The least direct gap lies at a point near k = (0.26, 0.01, −0.21). Here k is in the reciprocal axes of the conventional cell."]}, "run_times": {"relaxation_and_ground_state": ["The learned potential PET-MAD, first guess at the structure, which DFT may not use (21 atoms): 14 s on 4 vCPUs (AMD EPYC).", "r²SCAN single point, 2 runs (21 atoms): 10 s (45 k-points, spin-polarised) and 14 s (144 k-points) on 16 vCPUs (AMD EPYC).", "r²SCAN relaxation (21 atoms, 45 k-points, 5 steps): 24 s on 16 vCPUs (Intel Xeon).", "r²SCAN single point with band energies, 2 runs (21 atoms, 45 k-points): 8 s (bands at 37 k-points) and 26 s (bands at 144 k-points) on 16 vCPUs (AMD EPYC).", "Together these used 23 vCPU-minutes."]}}